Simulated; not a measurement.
{"formula": "BaMgBiF", "space_group": "P4/nmm", "property": "spin–orbit splittings at the band edges", "method": {"name": "r²SCAN with spin–orbit coupling", "program": "dft", "known_error": "In our tests on 11 semiconductors with no atom heavier than tellurium, r²SCAN's split-off energies were typically 5% under the measured ones (in Carrier and Wei, arXiv:cond-mat/0403409), while its gaps are usually too narrow, and its spin splittings have had only one test against measurement (Sakano et al., arXiv:1205.3005)."}, "notes": ["The bands, and so the gap, were made self-consistent with spin–orbit coupling, with no atom moved.", "The crystal has an inversion, which with time reversal keeps every level twofold, so no band's spins are split.", "The remaining notes are on the crystal's structure and ground state.", "Without spin–orbit coupling, the gap in r²SCAN+rVV10 of a compound of Pb, Bi or Po can be far wider than the real one, as it is in PbTe and Bi₂Te₃.", "With spin–orbit coupling a gap in r²SCAN+rVV10 is usually too narrow, so it needn't be nearer the real one than the gap without."], "structure": {"origin_choice": 2, "cell": {"a": 4.656, "c": 9.748}, "sites": [["Ba", "2c", 0.25, 0.25, 0.3655], ["Mg", "2a", 0.75, 0.25, 0], ["Bi", "2c", 0.25, 0.25, 0.8156], ["F", "2b", 0.75, 0.25, 0.5]], "relaxed_in": "r²SCAN+rVV10", "starting_structure": "a calculated one, made by putting other elements into a structure from the Materials Project or the Crystallography Open Database and relaxing it with the learned potential PET-OMat"}, "values": {"r²SCAN_gap_without_the_coupling_eV": 1.38, "r²SCAN_gap_with_the_coupling_eV": 0.83, "valence_top_at": "Γ", "conduction_bottom_at": "Γ", "valence_spin_splitting_meV": 0, "valence_spin_splitting_coefficient_α_eV_Å": 0, "conduction_spin_splitting_meV": 0, "conduction_spin_splitting_coefficient_α_eV_Å": 0}, "measured": ["Measured: band gap 0.9 eV (LaOAgS-type (1111) tetragonal, powder, diffuse reflectance)."], "ground_state": {"method": "r²SCAN+rVV10", "program": "dft", "energy_above_hull_meV_per_atom": 0, "magnetic_order": "none"}, "notes_on_the_results": {"notes": ["Without the coupling, the valence edge at Γ has three levels within 583 meV. With it, the second pair of levels there lies 426 meV lower than the first, and the third 1.35 eV lower. The closest fit to one threefold level has a split-off energy of 1.03 eV. That doesn't count as a value, since levels so far apart may be unrelated, and fit by chance.", "Without the coupling, the conduction edge isn't a threefold level that lies clear of the other bands, so it gets no split-off energy."]}, "run_times": {"this_property": ["r²SCAN single point, 2 runs (8 atoms): 9 s (75 k-points) and 16 s (192 k-points) on 4 vCPUs (AMD EPYC).", "r²SCAN single point with band energies, 2 runs (8 atoms, 75 k-points): 7 s (bands at 3 k-points) and 25 s (bands at 58 k-points) on 4 vCPUs (AMD EPYC).", "r²SCAN+SOC single point with band energies (8 atoms, 75 k-points, with a search for the band edges over many further k-points): 11 s on 16 vCPUs (AMD EPYC).", "Together these used 6.7 vCPU-minutes."]}}